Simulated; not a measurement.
{"formula": "TiMoAl6", "space_group": "P4/mmm", "property": "barrier to an atom's migration", "of": {"atom": "Al", "mechanism": "interstitial", "path": "the easiest"}, "method": {"name": "r²SCAN in a supercell, on paths from nudged elastic bands in the learned potential PET-MAD", "program": "The DFT code, with UPET 0.3.1 and ASE 3.30 for the paths", "known_error": ""}, "notes": ["The barrier is the least energy, above the lowest form of one isolated interstitial, at which the hops that were found join into an endless path. The energy to make the interstitial, its binding to other defects, and zero-point motion are left out.", "The supercell has 64 atoms and repeats every 10.7 Å, with the crystal's lattice held. The interstitial is neutral, since the crystal is a metal.", "The potential's own figures and the hops' lengths come from structures that the learned potential PET-MAD relaxed and DFT didn't. The potential was trained on r²SCAN.", "Within one search, any second potential only recalculates the energies, with no atom moved, and its figures aren't given here.", "An element's sites are numbered in the order in which the structure lists them.", "The search follows a limited number of forms and hops, and can miss a lower path.", "Fixed settings of the search for hops, unless a run says otherwise: BFGS relaxes the defect's forms to 0.015 eV/Å or for 150 steps, whichever comes first. Each hop is first relaxed halfway along, in up to 5 of the roomiest ways past the atoms in between. Only hops that may bear on a barrier, and a few more, get a band, by one of those ways. Another way gets one only if its middle lies below that band's top, so a lower way can be missed. A band starts with 5 to 9 images between its ends, and has springs of 1 eV/Å² and the improved tangent. FIRE moves it to 0.3 eV/Å or for 25 steps, and then, with its top image climbing and looser limits for the others, to 0.04 eV/Å or for 80 steps. A band that passes a resting place is split there. A top image that hasn't settled is then moved on its own, by BFGS. A hop is given up if its ends relax to other places, if over 0.12 eV/Å is left on its top image, or if an atom jumps over 2.2 Å between images. In a larger cell BFGS relaxes each form and saddle to 0.01 eV/Å or for 110 steps, with a saddle kept from moving along its unstable mode, or along its band if none is found. It counts as lost there if its fastest atom's distance to one of its 4 nearest neighbours changes by over 0.3 Å. Any band still running 120 minutes into the search is stopped, and so is any relaxation at 180 minutes.", "Fixed settings of the denser bands in PET-MAD: up to 12 hops that still have no saddle, and may decide the easiest path or the barrier that was asked for, get such bands from two starts, and keep the lower. Those have 7 to 35 images between their ends, whatever number the run has set, and springs of 5 eV/Å². FIRE moves them whole for up to 250 steps, and only then do their top images climb, by BFGS. They are given up 220 minutes into the search, and in this potential the search's other two limits on time are 180 minutes longer than usual.", "Fixed settings of DFT's correction of a hop: it takes up to 10 quasi-Newton steps, which start from the potential's force constants and move no atom over 0.2 Å. They end once the next is predicted to change the energy by under 0.02 eV, or 0.06 after the last that is allowed, and that change is added. A saddle whose first forces reach 0.15 eV/Å (rms) is also tested by a step off it, if any step is left."], "caution": "Some of these results are doubtful; see the notes after them.", "structure": {"cell": {"a": 3.795, "c": 8.414}, "sites": [["Ti", "1a", 0, 0, 0], ["Mo", "1d", 0.5, 0.5, 0.5], ["Al", "1b", 0, 0, 0.5], ["Al", "1c", 0.5, 0.5, 0], ["Al", "4i", 0, 0.5, 0.2482]], "relaxed_in": "r²SCAN", "starting_structure": "a calculated one from the Materials Project"}, "values": {"barrier_eV": 0.92, "path_crosses_the_crystal": "in the ab plane", "hops_calculated_in_DFT": [{"between": "form B and form B", "atoms_move_by_Å": [2.11, 2.1, 1.11, 1.11], "saddle_above_the_lowest_form_eV": 0.92}], "energy_above_the_lowest_form_eV": {"form B": 0.0, "form A": 0.01}, "neighbours_of_the_atom_that_moves_farthest": {"at_the_limiting_saddle": "5 Al at 2.33 to 2.67 Å and 1 Mo at 2.56 Å", "nearest_other_atom_there": "Ti at 2.80 Å"}, "by_the_learned_potential_alone": {"barrier_without_size_correction_eV": null, "energies_along_the_limiting_hop_without_size_correction_eV": [0.08, 0.11, 0.55, 0.76, 0.57, 0.14, 0.08], "limiting_hop_bows_by_Å": 0.2}}, "ground_state": {"method": "r²SCAN", "program": "dft", "energy_above_hull_meV_per_atom": 0, "magnetic_order": "none"}, "notes_on_the_results": {"notes": ["As the potential relaxes it in this supercell, without DFT, the interstitial can rest in several forms. Form A is a pair of Al atoms 2.29 Å apart, in place of one on a site of Al1. Form B, which is 0.01 eV higher, is a pair of Al atoms 2.28 Å apart, in place of one on a site of Al2.", "The barrier isn't corrected for the strain between the defect and its periodic copies, which is often worth 0.1 eV. The potential's correction, from a cell of 320 atoms (16.8 Å), wasn't applied, since its energies shift there against each other by up to 0.20 eV, which is more than strain would explain, so the cell's size may matter more than usual. With the larger cell's energies, the potential's own barrier would go from 0.76 to 0.57 eV. No elastic band was run there, and its forms and saddles were only relaxed again, so one of them may have turned into another.", "On the potential's interstitial and saddle, r²SCAN found forces of 0.23 eV/Å (rms). Relaxing them in r²SCAN moved atoms by up to 0.25 Å. That took 6 steps for the interstitial and 2 steps for the saddle.", "Of 4 candidate hops, the potential has a finished band for 3. With no correction for the cell's size, it has the limiting hop's top at 0.76 eV. The lowest hops that this calculation left to the potential are one from form A to form A, in which 4 atoms move together, by 2.16, 2.10, 1.14 and 1.14 Å, with its top at 1.32 eV; one from form B to form A, in which 4 atoms move together, by 2.10, 2.07, 1.14 and 1.11 Å, at 1.78 eV. Those with no finished band include one from form B to form A, in which 3 atoms move, by 3.21, 1.14 and 1.11 Å, whose roughly relaxed middle lies at 2.18 eV.", "Joining hops into one network in all three directions takes 1.55 eV with a size correction, by a calculation that rests partly on structures which only the potential relaxed.", "The potential's own barrier has no value, since the top of a hop that may decide the barrier changes from 0.76 to 0.57 eV between supercells of 64 and 320 atoms. Taken as they stand, its energies give 0.76 eV in this supercell."]}, "run_times": {"this_property": ["The learned potential PET-MAD, relaxations and nudged elastic bands for an interstitial's hops, then single points of the smaller cell in PET-OMat (65 atoms, at least 3 paths, minima and saddles relaxed again with 321 atoms): 12 min on 16 vCPUs (AMD EPYC).", "The learned potential PET-MAD, finite-difference Hessian to precondition DFT's steps, 3 runs (65 atoms): 46 to 61 s each on 4 vCPUs (AMD EPYC), summing to 2.6 min.", "r²SCAN single point, 14 runs (65 atoms, 75 k-points): 52 s to 4.3 min each on 16 vCPUs (Intel Xeon), summing to 28 min.", "Together these used 11 vCPU-hours."]}}